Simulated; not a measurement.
{"formula": "YMg2Au3", "space_group": "P-3m1", "property": "Mössbauer parameters", "of": {"nucleus": "197Au"}, "method": {"name": "r²SCAN", "program": "dft", "known_error": "Those of linear gold(I) were 11 to 38% too small, and those of square-planar gold(III) up to 1.9 mm/s off, most of all where the measured one is near zero."}, "notes": ["Spin–orbit coupling is left out, which can move the gradients at and beside Au. In our tests it moved some heavy elements' by next to nothing, and Bi's in Bi₂Se₃ by over half.", "The line was fitted to shifts from −1.47 to +2.45 mm/s, so one outside that range may be further off."], "caution": "Some of these results are doubtful; see the notes after them.", "structure": {"cell": {"a": 4.683, "c": 12.476}, "sites": [["Y", "2d", "1/3", "2/3", 0.174], ["Mg", "1a", 0, 0, 0], ["Mg", "1b", 0, 0, 0.5], ["Mg", "2d", "1/3", "2/3", 0.6508], ["Au", "2c", 0, 0, 0.2802], ["Au", "2d", "1/3", "2/3", 0.4214], ["Au", "2d", "1/3", "2/3", 0.937]], "relaxed_in": "r²SCAN", "starting_structure": "a calculated one from the Alexandria database"}, "values": {"sites": {"Au1": {"isomer_shift_mm_per_s": null, "quadrupole_splitting_mm_per_s": 0.19, "Vzz_1e21_V_per_m2": 1.76, "asymmetry": 0, "Vzz_axis": "along c (towards a neighbouring Mg)"}, "Au2": {"isomer_shift_mm_per_s": null, "quadrupole_splitting_mm_per_s": 0.51, "Vzz_1e21_V_per_m2": 4.81, "asymmetry": 0, "Vzz_axis": "along c (along its bonds to Mg and Y)"}, "Au3": {"isomer_shift_mm_per_s": null, "quadrupole_splitting_mm_per_s": 1.34, "Vzz_1e21_V_per_m2": 12.7, "asymmetry": 0, "Vzz_axis": "along c (towards a neighbouring Y)"}}}, "ground_state": {"method": "r²SCAN", "program": "dft", "energy_above_hull_meV_per_atom": 19, "magnetic_order": "none"}, "notes_on_the_results": {"notes": ["The parameters are for atoms at rest. Velocities are for the γ ray of 77.3 keV. The splitting has the sign of eQVzz, for the ground level's tabulated quadrupole moment Q of +547 mb (Stone, IAEA, INDC(NDS)-0833, 2021). A site's number counts its element's sites in the structure's order.", "At Au1 the isomer shift comes out as +6.03 mm/s.", "At Au1, a coarser mesh of k-points changes the quadrupole splitting by 0.02 mm/s.", "At Au2 the isomer shift comes out as +4.23 mm/s.", "At Au3 the isomer shift comes out as +5.72 mm/s.", "At Au3, a coarser mesh of k-points changes the quadrupole splitting by 0.10 mm/s.", "By Löwdin's projections in the DFT code, Au1's d orbitals hold 9.73 electrons, and dxy + dx²−y² − (dxz + dyz)/2 − dz² is −0.02, with z along the axis of Vzz; Au2's d orbitals hold 9.80 electrons, and dxy + dx²−y² − (dxz + dyz)/2 − dz² is +0.02, with z along the axis of Vzz; Au3's d orbitals hold 9.70 electrons, and dxy + dx²−y² − (dxz + dyz)/2 − dz² is +0.01, with z along the axis of Vzz. These counts move charge from anions to cations, so they compare only between sites with like neighbours, and to about 0.03 electron. A positive imbalance makes Vzz more positive, but uneven p orbitals, which aren't counted, often outweigh it.", "The isomer shift is against a source in Pt, from the density at the nucleus by a straight line that is fitted to the measured shifts of 12 sites. It misses those by nearly a fifth of their range, so the shift isn't given as a value."]}, "run_times": {"this_property": ["r²SCAN single point with electric field gradients (12 atoms, 960 k-points): 39 s on 4 vCPUs (Intel Xeon).", "r²SCAN single point with electric field gradients on a coarser k-mesh as a check (12 atoms, 432 k-points): 40 s on 4 vCPUs (Intel Xeon).", "r²SCAN single point (12 atoms, 432 k-points): 36 s on 4 vCPUs (AMD EPYC).", "Together these used 7.7 vCPU-minutes."]}}